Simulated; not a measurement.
{"formula": "Cu3Te2", "space_group": "P4mm", "property": "optical response and colour of a metal", "method": {"name": "r²SCAN", "program": "dft", "known_error": "In our tests on 21 metals, its reflectance near 633 nm missed the measured one by 4 percentage points in the median, but by 19 to 28 in copper, TiN and AuAl₂, and in an earlier test by 38 in VN."}, "notes": ["The spectrum is that of independent particles, without local fields or spin–orbit coupling. The free electrons' damping isn't calculated, but taken as 0.1 eV. The transitions between bands are smeared by 0.1 eV, and their lifetimes, which would smooth peaks and dips, are left out.", "A reflectance is a flat surface's at normal incidence, and the colour is that of its mirror reflection in daylight. They and ε are means over polarisations. The film is free-standing and has that mean ε, and the sunlight is AM1.5G. The sphere is far smaller than the wavelength, and a value for a range is a mean over photon energy. The dip is the lowest clear local minimum from 390 to 750 nm, and its place is only rough.", "r²SCAN puts the filled d bands of Cu too high, so any transitions from them begin too low, in a true metal by some tenths of an eV.", "The lowest plasmon is taken as the first energy at which ε₁ rises through zero with an ε₂ under 2, or under 5 if that zero is sharp. The strongest peak of energy loss can lie far higher."], "structure": {"cell": {"a": 4.049, "c": 5.98}, "sites": [["Cu", "1a", 0, 0, 0], ["Cu", "2c", 0.5, 0, 0.2784], ["Te", "1a", 0, 0, 0.5506], ["Te", "1b", 0.5, 0.5, 0.9834]], "relaxed_in": "r²SCAN", "starting_structure": "a calculated one from the Materials Project"}, "values": {"unscreened_plasma_energy_of_free_electrons_eV": 3.77, "least_unscreened_plasma_energy_over_polarisations_eV": 2.88, "polarisation_of_plasmon_and_onset": "across c", "lowest_plasmon_eV": 1.74, "interband_onset_eV": null, "width_of_clear_window_above_plasmon_eV": 0.0, "reflectance_percent": {"450 nm": 40, "550 nm": 36, "633 nm": 22, "650 nm": 19}, "permittivity_at_633_nm": {"ε1": 7.4, "ε2": 2.1}, "dip_in_reflectance": {"wavelength_nm": 690, "reflectance_percent": 12}, "interband_ε2": {"0.5 eV": 51, "0.75 eV": 10, "1 eV": 8.2, "1.25 eV": 8.8, "1.5 eV": 8.8, "2 eV": 2.2, "3 eV": 12, "5 eV": 9.7}, "colour_CIELAB": {"L*": 65, "a*": -12, "b*": -9, "C*": 15}, "sunlight_absorbed_by_an_opaque_piece_percent": 55, "daylight_through_a_10_nm_film_percent": 47, "width_of_hyperbolic_range_eV": 0.0, "absorption_of_a_small_sphere_in_water_um2_per_um3": {"400 to 700 nm": 9.4, "700 to 1350 nm": 15}, "mean_interband_ε2_from_800_to_2500_nm": 13}, "ground_state": {"method": "r²SCAN", "program": "dft", "energy_above_hull_meV_per_atom": 39, "magnetic_order": "none"}, "notes_on_the_results": {"notes": ["The free electrons' plasma energy is 3.77 eV (4.1 across c and 2.9 along c). The plasmon is given for light polarised across c, where the crystal conducts best. With the transitions between bands, the lowest plasmon lies at 1.74 eV, where that polarisation's ε₁ rises through zero and ε₂, with the free electrons' part, is 2.0. By axis, the lowest plasmons are: 1.74 eV across c and none under 8 eV (a zero at 0.90 eV is too damped) along c.", "Up to 8 eV, the mean ε₂ of the transitions between bands has a local peak of 14 at 2.6 eV. For light polarised across c, the ε₂ of the transitions between bands is already over 1 at 0.3 eV, the lowest energy that is looked at, so no onset is given. It is over 1 at the plasmon, so no clear window, in which it would stay under 1, opens there.", "At 633 nm, by axis, ε is 5.3 + 1.9i across c and 12 + 2.5i along c. Depending on the polarisation, it reflects 17% across c and 30% along c, a contrast of 13 points.", "Between 0.5 and 5 eV, a small sphere of it in water absorbs with its most prominent peak at 1.65 eV, where its cross-section for each volume is 39 μm² per μm³ and ε is −2.5 + 3.2i for the polarisation that absorbs most. By 5 eV that cross-section has risen further, to 48. The sphere's plasmon needs ε₁ near −3.5 and a small ε₂.", "From 0.91 eV to 1.73 eV, ε₁ is negative for one polarisation and positive for another, and that is the widest of several such stretches. But to count as hyperbolic it has to be larger in size than ε₂ in both, and no such range is 0.05 eV wide. Within that stretch it comes nearest at 1.20 eV, where ε is −7.5 + 8.5i across c and 8.0 + 10i along c.", "The remaining notes are on the crystal's structure and ground state.", "Another structure of this formula, one built by analogy with a form of Cu₃Se₂, in space group P-42_1m, lies 27 meV per atom below the crystal."]}, "run_times": {"this_property": ["r²SCAN single point with independent-particle optics (5 atoms, 640 k-points, 320-point k-mesh for the optics, 74 bands, k·p interpolation between the k-points): 40 s on 4 vCPUs (Intel Xeon)."]}}